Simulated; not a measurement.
{"formula": "C16H39NaO6Si3", "space_group": "R3", "property": "Bader charges", "method": {"name": "r²SCAN+rVV10, with Bader's analysis of the density", "program": "our DFT code", "known_error": "In our tests on over 100 crystals, our DFT code's and VASP's mean charges of an element differed by 0.01 e in the median, and by about 0.3 e at most, in perchlorates, where our DFT code's match a calculation with all the electrons."}, "notes": ["Sites are numbered by element in the order of the structure's list, and are given only where an element's atoms differ by 0.05 e or more.", "A Bader charge is not an oxidation state: in a salt it's usually smaller, and in an alloy it also counts how the atoms share the space.", "Our own script averages the atoms' charges, and gives any maximum of the density on a bond between two like atoms of a non-metal or metalloid to those atoms.", "The remaining notes are on the crystal's structure and ground state.", "In a crystal of molecules, the gap in r²SCAN+rVV10 was typically 35 to 45% narrower than by G₀W₀ in our tests."], "structure": {"cell": {"a": 14.822, "c": 8.862}, "sites": [["Na", "3a", 0, 0, -0.003], ["H", "9b", 0.0001, 0.7584, 0.9989], ["H", "9b", -0.0424, 0.7323, 0.6072], ["H", "9b", 0.0412, 0.2308, 0.327], ["H", "9b", 0.0182, 0.4942, 0.7858], ["H", "9b", 0.0343, 0.2389, -0.0016], ["H", "9b", 0.0255, 0.5655, 0.5331], ["H", "9b", 0.0436, 0.4328, 0.3895], ["H", "9b", 0.0856, 0.7916, 0.5351], ["H", "9b", 0.1031, 0.009, 0.3481], ["H", "9b", 0.1145, 0.4299, 0.2331], ["H", "9b", 0.1602, 0.4295, 0.4174], ["H", "9b", 0.1533, 0.6748, 0.1112], ["H", "9b", 0.1929, 0.4551, 0.8889], ["Si", "9b", 0.0582, 0.9222, 0.677], ["C", "3a", 0, 0, 0.635], ["C", "9b", 0.0056, 0.2107, 0.68], ["C", "9b", 0.0194, 0.8034, 0.5552], ["C", "9b", 0.0632, 0.8246, 0.9393], ["C", "9b", 0.0907, 0.5265, 0.7206], ["C", "9b", 0.1516, -0.004, 0.2684], ["O", "9b", 0.0208, 0.8758, 0.8558], ["O", "9b", 0.0697, 0.1556, 0.152]], "relaxed_in": "r²SCAN+rVV10", "starting_structure": "a measured one from the Crystallography Open Database"}, "values": {"mean_charges_e": {"Na": 0.89, "H": 0.02, "Si": 3.02, "C": -0.18, "O": -1.28}, "charges_of_unlike_sites_e": {"H1": 0.02, "H2": 0.01, "H3": 0.02, "H4": 0.02, "H5": 0.02, "H6": 0.01, "H7": -0.01, "H8": 0.0, "H9": 0.06, "H10": 0.0, "H11": 0.02, "H12": 0.01, "H13": 0.01, "C1": -2.85, "C2": -0.76, "C3": -0.76, "C4": 0.55, "C5": 0.49, "C6": 0.47, "O1": -1.41, "O2": -1.14}, "mean_basin_volumes_Å3": {"Na": 8.4, "H": 7.1, "Si": 4.1, "C": 10.8, "O": 14.4}}, "ground_state": {"method": "r²SCAN+rVV10", "program": "our DFT code", "energy_above_hull_meV_per_atom": 253, "magnetic_order": "none"}, "notes_on_the_results": {"notes": ["The remaining notes are on the crystal's structure and ground state.", "Its volume ends 9% smaller than in the measured structure from which it began. The calculation leaves out thermal and zero-point expansion."]}, "run_times": {"this_property": ["Our DFT code, r²SCAN+rVV10 single point with Bader charges (65 atoms, 80 k-points): 31 s on 16 vCPUs (AMD EPYC)."]}}